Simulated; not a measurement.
{"formula": "Y3Mg2CrS8", "space_group": "R-3m", "property": "electric field gradients and quadrupole couplings", "method": {"name": "r²SCAN", "program": "dft", "known_error": "In our tests on 74 crystals, none a known magnet or with a U, 83 quadrupole couplings lay typically 10% from the measured ones, but small ones can be far off, and in four salts with nearly degenerate d orbitals Fe's Mössbauer splittings were mostly 1.6 to 3 times too large."}, "notes": ["The gradients are for atoms at rest. Vzz is the tensor's principal value of largest size. A coupling is the size of eQVzz/h, for the isotope's tabulated quadrupole moment Q (Stone, IAEA, INDC(NDS)-0833, 2021). A site's number counts its element's sites in the structure's order.", "The gradients are those of the magnetic state, whose order, uneven filling of the orbitals or slight distortion can give a site a gradient or an asymmetry that the structure's symmetry forbids. Where it makes a site's atoms differ, the largest is given. An NQR line leaves out the hyperfine field of that order, which would split it.", "The remaining notes are on the crystal's structure and ground state.", "r²SCAN can choose the wrong magnetic order, or give one to a crystal that really has none."], "caution": "The crystal's structure or ground state is in some doubt; see the notes after the results.", "structure": {"cell": {"a": 7.756, "c": 18.717}, "sites": [["Y", "9d", 0.5, 0, 0.5], ["Mg", "6c", 0, 0, 0.3741], ["Cr", "3a", 0, 0, 0], ["S", "6c", 0, 0, 0.2455], ["S", "18h", 0.1533, 0.8467, 0.0771]], "relaxed_in": "r²SCAN", "starting_structure": "a calculated one from the Materials Project"}, "values": {"sites": {"Y": {"Vzz_1e21_V_per_m2": 2.86, "asymmetry": 0.39}, "Mg": {"Vzz_1e21_V_per_m2": 0.058, "asymmetry": 0.03, "Vzz_axis": "along c (towards a neighbouring S)", "isotope": "25Mg", "quadrupole_coupling_size_MHz": 0.278, "highest_NQR_line_MHz": 0.083}, "Cr": {"Vzz_1e21_V_per_m2": 0.72, "asymmetry": 0.01, "isotope": "53Cr", "quadrupole_coupling_size_MHz": 2.62, "highest_NQR_line_MHz": 1.31}, "S1": {"Vzz_1e21_V_per_m2": 2.31, "asymmetry": 0.0, "isotope": "33S", "quadrupole_coupling_size_MHz": 3.88, "highest_NQR_line_MHz": 1.94}, "S2": {"Vzz_1e21_V_per_m2": 6.82, "asymmetry": 0.5, "isotope": "33S", "quadrupole_coupling_size_MHz": 11.4, "highest_NQR_line_MHz": 5.95}}}, "ground_state": {"method": "r²SCAN", "program": "dft", "energy_above_hull_meV_per_atom": 60, "magnetic_order": "antiferromagnetic"}, "notes_on_the_results": {"notes": ["The remaining notes are on the crystal's structure and ground state.", "Without a U, the gap in r²SCAN of a compound with moments on an open d shell can be several times too narrow."]}, "run_times": {"this_property": ["r²SCAN single point with electric field gradients (28 atoms, 64 k-points, spin-polarised): 21 s on 16 vCPUs (AMD EPYC)."]}}